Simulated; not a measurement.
{"formula": "ScZn3", "space_group": "Fm-3m", "property": "Bader charges", "method": {"name": "r²SCAN, with Bader's analysis of the density", "program": "our DFT code", "known_error": "In our tests on over 100 crystals, our DFT code's and VASP's mean charges of an element differed by 0.01 e in the median, and by about 0.3 e at most, in perchlorates, where our DFT code's match a calculation with all the electrons."}, "notes": ["Sites are numbered by element in the order of the structure's list, and are given only where an element's atoms differ by 0.05 e or more.", "A Bader charge is not an oxidation state: in a salt it's usually smaller, and in an alloy it also counts how the atoms share the space.", "Our own script averages the atoms' charges, and gives any maximum of the density on a bond between two like atoms of a non-metal or metalloid to those atoms.", "Electrons between the atoms, as in an electride, count as an atom's unless the density has a maximum there."], "caution": "The crystal's structure or ground state is in some doubt; see the notes after the results.", "structure": {"cell": {"a": 6.303}, "sites": [["Sc", "4a", 0, 0, 0], ["Zn", "4b", 0.5, 0.5, 0.5], ["Zn", "8c", 0.25, 0.25, 0.25]], "relaxed_in": "r²SCAN", "starting_structure": "a calculated one from the Materials Project"}, "values": {"mean_charges_e": {"Sc": 1.41, "Zn": -0.47}, "charges_of_unlike_sites_e": {"Zn1": -0.23, "Zn2": -0.59}, "mean_basin_volumes_Å3": {"Sc": 11.3, "Zn": 17.1}}, "ground_state": {"method": "r²SCAN", "program": "our DFT code", "energy_above_hull_meV_per_atom": 46, "magnetic_order": "none"}, "notes_on_the_results": {"notes": ["The remaining notes are on the crystal's structure and ground state.", "The crystal lies 46 meV per atom above another structure of this formula, one built by analogy with a form of LuZn₃, in space group Pnma."]}, "run_times": {"this_property": ["Our DFT code, r²SCAN single point with Bader charges (4 atoms, 15×15×15 k-mesh): 13 s on 4 vCPUs (Intel Xeon)."]}}